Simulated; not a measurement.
{"material": "amorphous SiO₂/largely crystalline HfO₂ with an oxide layer of 75% Ta and 25% Li", "family": "dipole layers between amorphous silica and largely crystalline hafnia", "design": {"dopant": "Li", "codopant": "Ta", "share": 75}, "added_cations_1e14_per_cm2": {"Li": 1.81, "Ta": 5.44}, "method": "Learned potentials made this structure. NEP89 quenched the two films, and PET-MAD relaxed them, and then, with every mass set to 25 u, melted the middle of the stack at 5000 K, held it at 3200 K for 4.5 ps, cooled it to 1400 K in 9 ps and then to 100 K, and relaxed it. r²SCAN at 500 eV (PAW, Γ point, dipole correction) then relaxed it for up to 12 steps, towards 0.12 eV/Å. Atoms tagged 0 stayed where the potentials put them, and those tagged 2 moved as one body. The undoped stacks' and crystalline oxides' values were calculated beforehand in the DFT code, with the same PAW files. A threshold shift is the vacuum step of a blank, which is the same stack with a layer of HfO₂, less this stack's.", "check_against_measurements": "This method missed its check: for six elements, differences between mean shifts were 0.32 V off, where 0.25 was allowed and predicting no change gives 0.44. That supports a large change's direction, and not its size. The other quantities are unchecked. No measured shift was compared for Li.", "limits": "There is no silicon channel, gate metal or fixed charge, and the layer was put at the interface by hand. The potentials have no explicit long-range electrostatics. PET-MAD's energies favour large dipoles more than r²SCAN's do, so it probably exaggerates differences between layers. The slab's free faces can set its gap. The melt's height is fixed by an assumed volume for each oxide, which the added thickness mostly repeats.", "note": "This is one small glass. Its step scatters from glass to glass by 0.6 to 1.2 V, depending on the layer, so only the mean of many is a prediction. A state's shares are as the DFT code divides it among the atoms, and another division would give other shares.", "zero_of_the_shifts": "The blank only adds HfO₂ to HfO₂, which should shift nothing, yet its vacuum step lies 0.26 ± 0.05 V from that of the stack with no layer, for an unknown cause. So the zero of these shifts is unsure by about that much, and those from the blank were mostly more negative than the measured ones.", "threshold_shift_of_all_cells_V": {"mean": -0.517, "standard_error": 0.08, "cells": 126, "mean_from_the_stack_with_no_layer": -0.257}, "r2SCAN": {"vacuum_step_hafnia_less_silica_eV": 0.002, "slab_gap_eV": 3.396, "highest_filled_state_shares": {"O": 0.95, "Si": 0.0, "Hf": 0.04, "Ta": 0.0, "Li": 0.0}, "lowest_empty_state_shares": {"O": 0.62, "Si": 0.36, "Hf": 0.0, "Ta": 0.01, "Li": 0.01}, "threshold_shift_V": -1.61, "largest_force_left_eV_per_angstrom": 0.112, "dopants": {"Li": {"effective_coordination_number": 3.3, "oxygen_bond_angstrom": 1.966, "share_of_its_oxygens_on_Si": 0.71, "share_of_its_oxygens_on_Hf": 0.14}, "Ta": {"effective_coordination_number": 4.93, "oxygen_bond_angstrom": 1.93, "share_of_its_oxygens_on_Si": 0.44, "share_of_its_oxygens_on_Hf": 0.41}}, "Si_O_Si_bridges": 40, "oxygens_on_one_Si": 15, "O_O_bonds": 0}, "structure_from_the_learned_potentials": {"cell_angstrom": [10.5, 10.5, 29.0], "elements": "O O O Si O Si O Si O O O Si Si O Si O Si O O Si O O O Si Si O O O Si Si O Si O Si O Si O Si O Si O O Si O Si O O O O Si O O O O O O O O O O Si O Si O Si O O O O O Si O Hf Hf O Hf O O O O O O Hf O Hf Hf O Hf O Hf O O O O O Hf Hf Hf O O Hf O Hf O O O O Hf Hf O O O Hf O O O Hf O O Hf O O O Hf O O O O O O Hf O Hf O O O Hf O O Hf O O Hf O O O O O O O O O O O Ta Ta Ta O Li Ta O O Ta O O Li O Ta", "tags": "111010011010001111101001000000111001010101100100101101010011110010001110222112122122121111221112111212121121212122121122212221212111212212121221111111111111111111111111", "positions_angstrom": [[2.466, 5.715, 9.783], [5.439, 0.777, 16.553], [7.955, 7.967, 14.566], [3.048, 6.274, 8.397], [6.125, 8.589, 9.852], [3.704, 4.766, 5.932], [3.866, 1.414, 7.442], [4.218, 0.213, 15.573], [1.74, 7.24, 14.963], [5.513, 8.206, 5.317], [5.967, 6.006, 9.888], [8.765, 9.824, 6.25], [5.03, 0.634, 8.259], [2.208, 0.648, 5.493], [0.702, 8.021, 13.992], [4.148, 0.537, 19.673], [5.673, 7.301, 8.968], [6.29, 10.315, 11.879], [8.906, 1.738, 9.604], [8.962, 6.721, 6.441], [3.546, 6.503, 12.008], [8.94, 5.704, 7.721], [10.147, 10.12, 5.406], [2.777, 5.308, 11.301], [7.987, 1.631, 8.236], [7.657, 6.452, 5.47], [0.04, 3.918, 8.878], [5.44, 9.821, 7.368], [5.764, 9.775, 5.761], [8.961, 4.293, 8.517], [4.06, 8.976, 11.591], [5.289, 9.631, 10.793], [0.925, 1.345, 9.046], [3.611, 1.467, 5.842], [2.461, 5.691, 5.329], [3.379, 7.976, 12.674], [8.666, 0.412, 7.44], [5.362, 4.794, 15.011], [1.766, 6.825, 7.576], [0.712, 10.266, 8.972], [6.324, 6.992, 7.515], [8.144, 4.512, 9.886], [4.889, 3.469, 12.258], [6.371, 1.542, 8.309], [6.106, 6.777, 5.909], [5.998, 3.74, 16.121], [8.414, 3.063, 7.587], [5.112, 5.533, 5.506], [0.302, 9.325, 10.09], [1.471, 6.856, 5.967], [4.615, 0.207, 9.745], [10.114, 7.08, 13.183], [4.819, 0.511, 5.165], [1.35, 5.091, 12.062], [8.879, 8.308, 6.846], [6.23, 4.021, 11.561], [3.632, 4.993, 7.552], [3.628, 3.132, 5.52], [1.784, 8.417, 12.752], [0.236, 2.558, 11.24], [5.787, 0.809, 13.09], [4.151, 7.85, 14.069], [1.202, 9.896, 5.912], [1.726, 8.403, 5.432], [7.038, 5.237, 10.863], [1.096, 9.805, 7.516], [4.09, 7.516, 8.596], [7.354, 10.024, 5.433], [4.105, 5.599, 15.656], [4.864, 1.863, 12.278], [10.4, 2.447, 9.68], [10.402, 6.494, 5.699], [4.166, 9.45, 23.401], [9.422, 9.446, 23.413], [5.312, 0.697, 23.835], [2.948, 9.447, 19.751], [2.429, 4.32, 19.884], [0.386, 2.445, 22.016], [6.878, 1.634, 13.973], [5.638, 5.949, 22.016], [5.308, 4.2, 23.83], [0.399, 0.957, 16.29], [4.162, 5.947, 23.4], [8.168, 2.446, 21.83], [5.781, 0.903, 18.624], [1.503, 0.697, 22.298], [9.918, 2.658, 18.233], [0.487, 7.79, 18.32], [9.563, 4.167, 20.389], [8.788, 5.86, 19.791], [0.389, 9.447, 22.018], [8.164, 5.949, 21.829], [1.656, 0.812, 20.167], [6.942, 4.047, 20.137], [4.742, 2.795, 18.767], [1.498, 7.696, 22.294], [6.149, 4.149, 18.234], [2.978, 2.402, 19.629], [9.625, 7.812, 19.857], [2.872, 0.702, 23.773], [0.366, 0.767, 18.382], [0.065, 7.692, 23.828], [3.187, 6.181, 19.508], [5.308, 7.698, 23.831], [6.54, 5.757, 14.446], [7.015, 0.87, 20.229], [8.126, 0.698, 23.791], [6.094, 7.626, 18.286], [4.163, 2.447, 23.402], [4.33, 8.05, 19.45], [2.911, 5.944, 21.811], [8.129, 0.17, 15.998], [1.5, 4.195, 22.295], [2.917, 9.458, 21.813], [1.821, 7.626, 20.154], [5.643, 9.45, 22.021], [8.557, 2.558, 19.778], [7.138, 7.531, 20.114], [2.869, 4.199, 23.769], [9.42, 2.443, 23.412], [0.383, 5.944, 22.012], [2.498, 6.898, 17.682], [8.123, 7.698, 23.786], [6.754, 4.198, 22.312], [0.065, 4.194, 23.83], [1.076, 2.686, 14.034], [2.916, 2.445, 21.812], [3.372, 9.443, 16.084], [2.869, 7.699, 23.763], [9.482, 0.686, 19.912], [8.336, 9.442, 19.684], [6.586, 9.583, 18.561], [9.418, 5.944, 23.412], [9.593, 9.605, 17.977], [8.122, 4.197, 23.786], [8.172, 9.455, 21.83], [9.768, 4.459, 16.993], [0.07, 0.694, 23.833], [5.026, 5.742, 18.649], [6.758, 0.699, 22.315], [1.09, 3.997, 16.339], [5.642, 2.448, 22.022], [6.753, 7.698, 22.313], [9.188, 5.525, 15.368], [4.941, 10.412, 14.138], [7.696, 6.214, 11.948], [9.153, 4.331, 13.078], [7.945, 5.111, 18.03], [3.279, 1.525, 15.353], [5.202, 7.755, 16.535], [2.116, 1.981, 17.873], [3.596, 3.929, 11.386], [4.737, 3.965, 13.773], [1.625, 9.543, 18.29], [8.409, 6.216, 13.842], [8.936, 8.842, 16.032], [1.619, 2.241, 15.93], [7.232, 2.256, 17.95], [0.241, 8.068, 11.432], [7.347, 1.85, 15.847], [7.807, 7.834, 17.228], [10.407, 5.798, 18.44], [0.292, 3.696, 12.727], [8.754, 2.956, 15.802], [10.341, 9.242, 14.58], [6.013, 7.727, 14.75], [10.324, 7.668, 16.506], [3.396, 7.402, 15.936]]}, "structure_after_r2SCAN": {"cell_angstrom": [10.5, 10.5, 29.0], "elements": "O O O Si O Si O Si O O O Si Si O Si O Si O O Si O O O Si Si O O O Si Si O Si O Si O Si O Si O Si O O Si O Si O O O O Si O O O O O O O O O O Si O Si O Si O O O O O Si O Hf Hf O Hf O O O O O O Hf O Hf Hf O Hf O Hf O O O O O Hf Hf Hf O O Hf O Hf O O O O Hf Hf O O O Hf O O O Hf O O Hf O O O Hf O O O O O O Hf O Hf O O O Hf O O Hf O O Hf O O O O O O O O O O O Ta Ta Ta O Li Ta O O Ta O O Li O Ta", "tags": "111010011010001111101001000000111001010101100100101101010011110010001110222112122122121111221112111212121121212122121122212221212111212212121221111111111111111111111111", "positions_angstrom": [[2.474, 5.719, 9.78], [5.521, 0.853, 16.54], [8.038, 8.054, 14.533], [3.048, 6.274, 8.397], [6.151, 8.623, 9.82], [3.704, 4.766, 5.932], [3.866, 1.414, 7.442], [4.316, 0.292, 15.554], [1.818, 7.302, 14.961], [5.513, 8.206, 5.317], [5.988, 6.033, 9.894], [8.765, 9.824, 6.25], [5.03, 0.634, 8.259], [2.208, 0.648, 5.493], [0.785, 8.075, 13.983], [4.262, 0.67, 19.628], [5.678, 7.316, 8.973], [6.354, 10.384, 11.844], [8.91, 1.736, 9.598], [8.962, 6.721, 6.441], [3.6, 6.542, 11.975], [8.94, 5.704, 7.721], [10.147, 10.12, 5.406], [2.813, 5.338, 11.304], [7.987, 1.631, 8.236], [7.657, 6.452, 5.47], [0.04, 3.918, 8.878], [5.44, 9.821, 7.368], [5.764, 9.775, 5.761], [8.961, 4.293, 8.517], [4.128, 9.008, 11.59], [5.341, 9.668, 10.79], [0.934, 1.362, 9.039], [3.611, 1.467, 5.842], [2.461, 5.691, 5.329], [3.443, 8.007, 12.663], [8.666, 0.412, 7.44], [5.43, 4.86, 14.985], [1.766, 6.825, 7.576], [0.766, 10.279, 8.983], [6.324, 6.992, 7.515], [8.154, 4.53, 9.883], [4.928, 3.514, 12.257], [6.371, 1.542, 8.309], [6.106, 6.777, 5.909], [6.078, 3.811, 16.086], [8.414, 3.063, 7.587], [5.112, 5.533, 5.506], [0.381, 9.321, 10.091], [1.471, 6.856, 5.967], [4.618, 0.216, 9.742], [10.196, 7.135, 13.171], [4.819, 0.511, 5.165], [1.403, 5.117, 12.078], [8.879, 8.308, 6.846], [6.279, 4.059, 11.576], [3.632, 4.993, 7.552], [3.628, 3.132, 5.52], [1.857, 8.458, 12.733], [0.229, 2.58, 11.24], [5.852, 0.872, 13.069], [4.23, 7.892, 14.046], [1.202, 9.896, 5.912], [1.726, 8.403, 5.432], [7.072, 5.275, 10.871], [1.096, 9.805, 7.516], [4.09, 7.516, 8.596], [7.354, 10.024, 5.433], [4.201, 5.675, 15.662], [4.897, 1.909, 12.27], [10.402, 2.452, 9.69], [10.402, 6.494, 5.699], [4.326, 9.6, 23.373], [9.583, 9.595, 23.385], [5.473, 0.847, 23.807], [3.059, 9.589, 19.729], [2.55, 4.458, 19.883], [0.547, 2.595, 21.988], [6.93, 1.72, 13.937], [5.798, 6.099, 21.988], [5.469, 4.35, 23.802], [0.509, 1.054, 16.262], [4.322, 6.097, 23.372], [8.329, 2.596, 21.802], [5.901, 1.028, 18.605], [1.664, 0.847, 22.27], [10.023, 2.789, 18.186], [0.609, 7.916, 18.288], [9.691, 4.304, 20.346], [8.912, 5.991, 19.758], [0.55, 9.597, 21.99], [8.324, 6.099, 21.801], [1.788, 0.954, 20.136], [7.077, 4.182, 20.094], [4.869, 2.934, 18.76], [1.659, 7.846, 22.266], [6.264, 4.28, 18.206], [3.103, 2.541, 19.6], [9.754, 7.957, 19.817], [3.033, 0.852, 23.745], [0.484, 0.891, 18.353], [0.226, 7.842, 23.8], [3.312, 6.313, 19.497], [5.468, 7.848, 23.803], [6.608, 5.815, 14.409], [7.149, 1.024, 20.194], [8.287, 0.848, 23.763], [6.193, 7.762, 18.264], [4.323, 2.597, 23.374], [4.439, 8.2, 19.4], [3.072, 6.094, 21.783], [8.212, 0.287, 15.954], [1.66, 4.345, 22.267], [3.078, 9.608, 21.785], [1.95, 7.767, 20.126], [5.804, 9.6, 21.993], [8.687, 2.692, 19.75], [7.274, 7.658, 20.073], [3.029, 4.348, 23.741], [9.581, 2.593, 23.384], [0.544, 6.094, 21.984], [2.599, 7.007, 17.668], [8.284, 7.848, 23.758], [6.914, 4.348, 22.284], [0.226, 4.344, 23.802], [1.14, 2.722, 14.01], [3.076, 2.595, 21.784], [3.464, 9.516, 16.053], [3.03, 7.849, 23.735], [9.62, 0.819, 19.882], [8.461, 9.575, 19.649], [6.699, 9.71, 18.56], [9.578, 6.093, 23.384], [9.684, 9.755, 17.926], [8.283, 4.346, 23.758], [8.333, 9.605, 21.802], [9.894, 4.571, 16.97], [0.23, 0.844, 23.805], [5.147, 5.868, 18.646], [6.918, 0.848, 22.287], [1.196, 4.114, 16.266], [5.803, 2.598, 21.994], [6.913, 7.848, 22.285], [9.264, 5.638, 15.354], [5.028, 10.462, 14.117], [7.754, 6.274, 11.915], [9.212, 4.414, 13.087], [8.068, 5.217, 17.994], [3.373, 1.598, 15.315], [5.304, 7.839, 16.505], [2.222, 2.133, 17.844], [3.655, 3.973, 11.359], [4.764, 4.035, 13.762], [1.735, 9.673, 18.266], [8.478, 6.296, 13.827], [9.029, 8.958, 16.001], [1.72, 2.34, 15.896], [7.336, 2.374, 17.9], [0.242, 8.122, 11.471], [7.433, 1.971, 15.814], [7.904, 7.963, 17.199], [10.526, 5.92, 18.398], [0.327, 3.726, 12.724], [8.845, 3.061, 15.754], [10.426, 9.318, 14.533], [6.099, 7.806, 14.733], [10.416, 7.791, 16.485], [3.49, 7.486, 15.923]]}, "run_times": ["melt and quench of 2 cells with the learned potential PET-MAD, 64 runs (168 atoms): 2,199 to 11,601 s each on 4 vCPUs (AMD EPYC, Intel Xeon).", "r²SCAN relaxation, 127 runs (168 atoms): 124 to 690 s each on 16 vCPUs (AMD EPYC, Intel Xeon).", "HSE06 single point, 4 runs (168 atoms): 436 to 1,161 s each on 16 vCPUs (AMD EPYC, Intel Xeon)."]}